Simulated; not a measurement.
{"formula": "Zr2Au", "space_group": "I4/mmm", "property": "surface energy and work function", "of": {"face": "(1 0 3)", "termination": "Zr2Au, with Zr2Au at 2.52 Å beneath it as cut"}, "method": {"name": "r²SCAN on a slab", "program": "dft"}, "notes": ["The cut breaks 19.8 Zr–Zr (3.14 to 3.73 Å), 15.9 Zr–Au (2.99 Å) and 4.0 Au–Au (3.30 Å) bonds per nm², for the two new faces together.", "The slab is bare and stoichiometric. A learned potential (PET-OMat) chose its cut and starting positions, from which r²SCAN relaxed it.", "The values leave out spin–orbit coupling."], "caution": "Some of these results are doubtful; see the notes after them.", "structure": {"cell": {"a": 3.297, "c": 11.667}, "sites": [["Zr", "4e", 0, 0, 0.3402], ["Au", "2a", 0, 0, 0]], "relaxed_in": "r²SCAN", "starting_structure": "a measured one from the Crystallography Open Database", "slab": {"atoms": 18, "thickness_A": 15.1, "surface_cell": {"a": 3.3, "b": 7.82, "gamma": 102.2}}}, "values": {"surface_energy_J_per_m2": null, "work_function_eV": null}, "ground_state": {"method": "r²SCAN", "program": "dft", "energy_above_hull_meV_per_atom": 0, "magnetic_order": "none"}, "notes_on_the_results": {"notes": ["More than 3.5 Å below the face, neighbouring atoms move 0.5 Å against each other as the slab relaxes, so it may no longer be a piece of this crystal. So its figures are unreliable, and none is given as a value.", "The remaining notes are on the crystal's structure and ground state.", "Learned potentials relaxed some other structures of this formula and put them higher, and DFT didn't calculate them, so one may still be lower."], "on_the_method": {"known_error": "None applies, since it gives no value."}}, "run_times": {"this_property": ["The learned potential PET-OMat, first guess at the structure, which DFT may not use (3 atoms): 11 s on 4 vCPUs (AMD EPYC).", "The learned potential PET-OMat, screening and relaxations of candidate slabs, 3 runs (at most 112 atoms): from 19 s (1 face) to 2.2 min (13 faces) on 16 vCPUs, summing to 3.0 min.", "r²SCAN relaxation in a fixed cell, 5 runs (cell with vacuum): from 14 s (9 atoms, 121 k-points, 4 steps) to 81 s (15 atoms, 66 k-points, 7 steps) on 16 vCPUs (AMD EPYC), summing to 3.2 min.", "r²SCAN single point, 5 runs: from 11 s (6 atoms, 12×12×12 k-mesh) to 76 s (15 atoms, 153 k-points, cell with vacuum) on 16 vCPUs (AMD EPYC), summing to 3.4 min.", "r²SCAN single point, 5 runs: from 31 s (9 atoms, 289 k-points, cell with vacuum) to 51 s (6 atoms, 1,785 k-points) on 4 vCPUs (AMD EPYC), summing to 3.5 min.", "Together these used 2.8 vCPU-hours.", "These runs were for 5 cuts of its faces together."]}}